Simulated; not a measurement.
{"formula": "SrNi2Si", "space_group": "Pmmn", "property": "electric field gradients and quadrupole couplings", "method": {"name": "r²SCAN", "program": "our DFT code", "known_error": "In our tests on 74 crystals, 83 quadrupole couplings of various elements lay typically 10% from the measured ones, and within 25% four times in five, though small ones can be far off."}, "notes": ["The gradients are for atoms at rest. Vzz is the tensor's principal value of largest size. A coupling is the size of eQVzz/h, for the isotope's tabulated quadrupole moment Q (Stone, IAEA, INDC(NDS)-0833, 2021).", "The gradient at Ni is less sure than the known error says. In our repeats of gradients over 0.3 × 10²¹ V/m² that passed our other checks, our DFT code's and VASP's sizes differed by over a quarter at 17 of 48 sites of Ni and 12 of 44 of Ir, against 4% of all others."], "caution": "Some of these results are doubtful; see the notes after them.", "structure": {"origin_choice": 2, "cell": {"a": 3.991, "b": 6.469, "c": 5.682}, "sites": [["Sr", "2a", 0.25, 0.25, 0.1187], ["Ni", "4e", 0.25, 0.064, 0.6016], ["Si", "2b", 0.25, 0.75, 0.4028]], "relaxed_in": "r²SCAN", "starting_structure": "a calculated one from the Open Quantum Materials Database"}, "values": {"sites": {"Sr": {"Vzz_1e21_V_per_m2": -10.1, "asymmetry": 0.09, "isotope": "87Sr", "quadrupole_coupling_size_MHz": 74.5, "highest_NQR_line_MHz": 12.4}, "Ni": {"Vzz_1e21_V_per_m2": 5.67, "asymmetry": 0.28, "Vzz_axis": "at 80° to its shortest bond (to Si)", "isotope": "61Ni", "quadrupole_coupling_size_MHz": 22.2, "highest_NQR_line_MHz": 11.3}, "Si": {"Vzz_1e21_V_per_m2": 4.27, "asymmetry": 0.23}}}, "ground_state": {"method": "r²SCAN", "program": "our DFT code", "energy_above_hull_meV_per_atom": 0, "magnetic_order": "none"}, "notes_on_the_results": {"notes": ["By Löwdin's projections, Ni's d orbitals hold 8.93 electrons, and dxy + dx²−y² − (dxz + dyz)/2 − dz² is −0.13, with z along the axis of Vzz. These counts move charge from anions to cations, so they compare only between sites with like neighbours, and to about 0.03 electron. A positive imbalance makes Vzz more positive, but uneven p orbitals, which aren't counted, often outweigh it.", "At Sr and Si, a coarser mesh of k-points may change the gradient by up to a quarter, or by 0.04 × 10²¹ V/m² where it is small."]}, "run_times": {"this_property": ["Our DFT code, r²SCAN single point with electric field gradients, 2 runs (8 atoms): 9 s (1,232 k-points) and 17 s (2,700 k-points) on 16 vCPUs (AMD EPYC).", "Our DFT code, r²SCAN single point (8 atoms, 600 k-points): 14 s on 4 vCPUs (AMD EPYC).", "Together these used 7.9 vCPU-minutes."]}}